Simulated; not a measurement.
{"formula": "Zn2GeSiP4", "space_group": "I-4", "property": "surface energy and band edges", "of": {"face": "(0 0 1)", "terminations": ["2 P, with ZnSi at 1.30 Å beneath it as cut", "ZnGe, with 2 P at 1.35 Å beneath it as cut"]}, "method": {"name": "r²SCAN on a slab", "program": "dft"}, "notes": ["The cut breaks 6.8 Ge–P (2.33 Å) and 6.8 Zn–P (2.36 Å) bonds per nm², for the two new faces together.", "The slab's two sides differ, so its energy and stress are their means, and any pair of numbers is in the order of the terminations.", "The slab is bare and stoichiometric. A learned potential (PET-OMat) chose its cut.", "The remaining notes are on the crystal's structure and ground state.", "The gap in r²SCAN is typically 20 to 30% too narrow, by our tests."], "caution": "Some of these results are doubtful; see the notes after them.", "structure": {"cell": {"a": 5.413, "c": 10.595}, "sites": [["Zn", "2a", 0, 0, 0], ["Zn", "2c", 0, 0.5, 0.25], ["Ge", "2b", 0, 0, 0.5], ["Si", "2d", 0, 0.5, 0.75], ["P", "8g", 0.2395, 0.2563, 0.6277]], "relaxed_in": "r²SCAN", "starting_structure": "a calculated one from the Open Quantum Materials Database", "slab": {"atoms": 32, "thickness_A": 21.2, "surface_cell": {"a": 5.41, "b": 5.41, "gamma": 90.0}}}, "values": {"mean_surface_energy_J_per_m2": null, "ionisation_energy_eV": null, "electron_affinity_eV": null}, "ground_state": {"method": "r²SCAN", "program": "dft", "energy_above_hull_meV_per_atom": 0, "magnetic_order": "none"}, "notes_on_the_results": {"notes": ["As cut, the slab has an electric field inside, from a polar cut or from charge that passes between its sides, and it wasn't relaxed. Another termination of this face needn't have one. Such a field tilts a slab's levels, and makes its energy depend on its thickness. So its figures are unreliable, and none is given as a value."], "on_the_method": {"known_error": "None applies, since it gives no value."}}, "run_times": {"this_property": ["The learned potential PET-OMat, first guess at the structure, which DFT may not use (8 atoms): 14 s on 4 vCPUs (Intel Xeon).", "The learned potential PET-OMat, screening and relaxations of candidate slabs, 3 runs (at most 128 atoms): from 48 s (1 face) to 4.4 min (14 faces) on 16 vCPUs, summing to 6.5 min.", "r²SCAN single point, 28 runs: from 14 s (24 atoms, 16 k-points, cell with vacuum) to 6.7 min (80 atoms, 54 k-points, cell with vacuum) on 16 vCPUs (AMD EPYC), summing to 30 min.", "r²SCAN single point, 8 runs: from 8 s (8 atoms, 112 k-points) to 35 s (16 atoms, 112 k-points) on 4 vCPUs (AMD EPYC), summing to 2.0 min.", "r²SCAN relaxation in a fixed cell, 9 runs (cell with vacuum): from 17 s (24 atoms, 9 k-points, 6 steps) to 3.8 min (80 atoms, 24 k-points, 7 steps) on 16 vCPUs (AMD EPYC), summing to 13 min.", "r²SCAN single point with band energies, 3 runs (cell with vacuum): from 44 s (40 atoms, 16 k-points, bands at 20 k-points) to 1.9 min (64 atoms, 18 k-points, bands at 22 k-points) on 16 vCPUs (AMD EPYC), summing to 4.1 min.", "r²SCAN single point with band energies, 2 runs (8 atoms, bands at 1 k-point): 6 s (5×5×5 k-mesh) and 6 s (4×4×4 k-mesh) on 4 vCPUs (AMD EPYC).", "HSE06 single point with band energies, 2 runs (8 atoms, 5×5×5 k-mesh): 17 s (bands at 1 k-point) and 19 s (bands at 3 k-points) on 16 vCPUs (AMD EPYC).", "HSE06 single point, 4 runs (cell with vacuum): from 1.7 min (24 atoms, 4 k-points) to 35 min (48 atoms, 8 k-points) on 16 vCPUs (AMD EPYC), summing to 74 min.", "Together these used 34 vCPU-hours.", "These runs were for 6 cuts of its faces together."]}}